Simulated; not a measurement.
{"formula": "VFe2Al5", "space_group": "I4/mmm", "property": "orbital make-up of the electronic states", "method": {"name": "r²SCAN, with Löwdin's projections of the states", "program": "our DFT code", "known_error": "In our tests on 61 crystals, our DFT code and VASP agreed within 0.05 eV on a centre and 1 point on a share nine times in ten, but another choice of orbitals often changes a share by 10 to 60% of itself, and typically moves a centre by 0.1 eV, or by 0.3 for an early metal's d and 0.7 for a metal's p."}, "notes": ["Our DFT code projects the states on free atoms' orbitals, made orthogonal by Löwdin's method, and our own script averages over energy, so counts and shares are approximate.", "A shell's centre is the mean energy of the middle 80% of its filled states, over all its element's atoms, and its marks are the means around their 10% and 90% points. Its count includes its share of the bonds, so a formally empty shell has one too.", "Energies are from the Fermi level, and states are counted down to −12 eV, or −17 for V 3d and Al 3p. A shell may have gaps between its marks, so its centre is a mean and needn't be a level. Weight in a distant band can pull a mark far out, and the centre too.", "Densities of states are of both spins, and are converged to about 5%, except beside narrow peaks and in dips. Those at the Fermi level are averaged over about 0.1 eV, so beside a steep edge they take in its tail.", "The rest of the states lies in shells that aren't named, such as most elements' outer s, or in no orbital, as between the atoms. Most metals' empty p shells aren't projected on, so their neighbours' counts and shares take in part of that weight.", "The remaining notes are on the crystal's structure and ground state.", "r²SCAN puts the magnetic metals Cr, Fe and Co too low in energy beside many of their compounds, so one that has been made can seem unstable, most of all where that element is among its competing phases.", "r²SCAN can give a metal moments that are too large, or that the real one lacks, and can choose the wrong order."], "caution": "The crystal's structure or ground state is in some doubt; see the notes after the results.", "structure": {"cell": {"a": 3.765, "c": 15.347}, "sites": [["V", "2a", 0, 0, 0], ["Fe", "4e", 0, 0, 0.2504], ["Al", "2b", 0, 0, 0.5], ["Al", "8g", 0, 0.5, 0.133]], "relaxed_in": "r²SCAN", "starting_structure": "a guess, made by putting other elements into a known structure and scaling its cell"}, "values": {"filled_shells": {"V 3d": {"electrons_per_atom": 4.2, "centre_eV": -1.75, "lower_mark_eV": -4.3, "upper_mark_eV": -0.3}, "Fe 3d": {"electrons_per_atom": 6.9, "centre_eV": -2.77, "lower_mark_eV": -4.7, "upper_mark_eV": -0.8}, "Al 3p": {"electrons_per_atom": 2.3, "centre_eV": -4.3, "lower_mark_eV": -8.5, "upper_mark_eV": -1.3}}, "states_at_the_fermi_level_per_eV_per_atom": 0.37, "mean_states_per_eV_per_atom_in_ranges_from_the_fermi_level": {"−1.5 to 0 eV": 0.51, "−0.3 to 0 eV": 0.51, "0 to 0.3 eV": 0.42, "0 to 1.5 eV": 0.75}, "shares_at_the_fermi_level_percent": {"Fe 3d": 38, "V 3d": 30, "Al 3p": 22, "the rest": 10}, "states_at_the_fermi_level_per_eV_per_atom_of_its_element": {"V 3d": 0.89, "Fe 3d": 0.56, "Al 3p": 0.13}}, "ground_state": {"method": "r²SCAN", "program": "our DFT code", "energy_above_hull_meV_per_atom": 48, "magnetic_order": "antiferromagnetic", "kind_of_order_is_decided_in_this_method": false}, "notes_on_the_results": {"notes": ["Within 1.5 eV of the Fermi level the density of states, per eV and atom and averaged over about 0.1 eV, is highest (1.19) at +0.95 eV. It stays above half of that from +0.48 to +1.33 eV. Within 1.5 eV of the Fermi level it is lowest (0.33) at +0.05 eV.", "The remaining notes are on the crystal's structure and ground state.", "The magnetic order is undecided, since the lowest states are too close to rank with confidence."]}, "run_times": {"this_property": ["Our DFT code, r²SCAN single point with density of states (16 atoms, 300 k-points, 1,445-point k-mesh for the density of states, spin-polarised): 20 s on 16 vCPUs (AMD EPYC)."]}}